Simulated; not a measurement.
{"formula": "LiSmGe", "space_group": "P-62m", "property": "phonon spectrum", "method": {"name": "harmonic phonons by finite displacements in r²SCAN", "program": "Our DFT code for the forces and phonopy 4.13 for the interpolation, with our own scripts for the force constants and sums", "known_error": "In our tests on crystals that r²SCAN makes metals without moments, the entropy at 298 K was typically 2% from the measured one and at worst 13% too low (13 crystals), the highest optical frequency at Γ, without any longitudinal shift, typically 4% and at worst 14% (14), and the zone's boundary wasn't tested."}, "notes": ["The force constants are from frozen waves at 6 distinct wavevectors, on a superlattice that is at least 14 Å across.", "The electrons are smeared by 0.15 eV, which weakens any anomaly that comes from the Fermi surface.", "The sums over the modes are given whether or not the crystal survives to each temperature, and leave out anharmonicity, thermal expansion and the electrons' part.", "The sums also lack the part of the 4f electrons that are held in the core.", "The k-points can move a metal's low modes far: in our tests a denser mesh raised one by half in one metal, and made a large imaginary one real in another.", "An instability that the Fermi surface causes between the calculated wavevectors could be missed, as could a weak one to a uniform strain.", "The Debye temperature is that of a Debye spectrum with the same mean frequency, and can lie far from the usual one, which rests on the sound waves.", "The dispersion's lines are in the reciprocal axes of the conventional cell, and run from Γ up to the wave that doubles the primitive cell. A point with * is interpolated, which is least sure for the lowest branches, and can make a real mode imaginary.", "Our tests of these vibrations against measurement had no crystal with a partly filled 4f shell in the core.", "The remaining notes are on the crystal's structure and ground state.", "Sm is calculated as trivalent, with its 4f electrons held in the core, so their moment and levels are left out. Its PAW file is pslibrary's, regenerated with an added f projector that was set by agreement with VASP."], "caution": "Some of these results are doubtful; see the notes after them.", "structure": {"cell": {"a": 7.214, "c": 4.303}, "sites": [["Li", "3f", 0.2325, 0, 0], ["Sm", "3g", 0.5806, 0, 0.5], ["Ge", "1b", 0, 0, 0.5], ["Ge", "2c", "1/3", "2/3", 0]], "relaxed_in": "r²SCAN", "starting_structure": "a calculated one from the Materials Project"}, "values": {"has_imaginary_modes": false, "highest_frequency_cm-1": 376, "optical_frequencies_at_gamma_cm-1": [81, 89, 89, 100, 100, 119, 133, 133, 144, 144, 145, 152, 156, 156, 157, 300, 300, 302, 342, 342, 353, 353, 361, 369], "frequencies_at_zone_boundary_cm-1": {"M": [39, 68, 69, 73, 80, 89, 93, 99, 115, 126, 134, 140, 140, 157, 157, 159, 160, 165, 298, 300, 304, 345, 347, 354, 354, 368, 369], "L": [59, 83, 87, 90, 96, 96, 102, 107, 111, 130, 138, 139, 140, 147, 147, 149, 181, 184, 295, 301, 305, 341, 343, 357, 360, 373, 375], "A": [80, 85, 85, 85, 85, 103, 103, 120, 130, 131, 131, 131, 131, 144, 149, 149, 178, 187, 296, 296, 304, 343, 343, 361, 361, 371, 373]}, "dispersion_cm-1": {"(ζ, 0, 0)": {"ζ = 0": [0, 0, 0, 81, 89, 89, 100, 100, 119, 133, 133, 144, 144, 145, 152, 156, 156, 157, 300, 300, 302, 342, 342, 353, 353, 361, 369], "ζ = 1/4*": [32, 40, 54, 70, 85, 89, 92, 106, 117, 135, 136, 139, 142, 148, 154, 158, 158, 163, 299, 300, 303, 344, 345, 353, 353, 365, 369], "ζ = 1/2": [39, 68, 69, 73, 80, 89, 93, 99, 115, 126, 134, 140, 140, 157, 157, 159, 160, 165, 298, 300, 304, 345, 347, 354, 354, 368, 369]}, "(ζ, ζ, 0)": {"ζ = 0": [0, 0, 0, 81, 89, 89, 100, 100, 119, 133, 133, 144, 144, 145, 152, 156, 156, 157, 300, 300, 302, 342, 342, 353, 353, 361, 369], "ζ = 1/3*": [54, 54, 74, 74, 74, 84, 108, 111, 111, 114, 135, 135, 140, 157, 157, 162, 163, 163, 299, 299, 302, 347, 347, 354, 354, 368, 370], "ζ = 1/2": [39, 68, 69, 73, 80, 89, 93, 99, 115, 126, 134, 140, 140, 157, 157, 159, 160, 165, 298, 300, 304, 345, 347, 354, 354, 368, 369]}, "(0, 0, ζ)": {"ζ = 0": [0, 0, 0, 81, 89, 89, 100, 100, 119, 133, 133, 144, 144, 145, 152, 156, 156, 157, 300, 300, 302, 342, 342, 353, 353, 361, 369], "ζ = 1/4": [57, 57, 78, 89, 89, 89, 103, 103, 130, 130, 131, 135, 140, 140, 153, 153, 169, 192, 298, 298, 303, 342, 342, 358, 358, 365, 374], "ζ = 1/2": [80, 85, 85, 85, 85, 103, 103, 120, 130, 131, 131, 131, 131, 144, 149, 149, 178, 187, 296, 296, 304, 343, 343, 361, 361, 371, 373]}}, "density_of_states": {"bin_width_cm-1": 20, "percent_of_modes": [0, 1, 3, 7, 13, 8, 15, 13, 5, 2, 0, 0, 0, 0, 5, 6, 0, 15, 8]}, "mean_frequency_cm-1": 192, "mean_frequency_by_element_cm-1": {"Li": 334, "Sm": 100, "Ge": 141}, "debye_temperature_of_the_mean_frequency_K": 367, "widest_gap_cm-1": 99, "branch_groups": [{"branches": 18, "range_cm-1": [0, 196], "kinetic_energy_percent": {"Sm": 50, "Ge": 49}}, {"branches": 3, "range_cm-1": [295, 305], "kinetic_energy_percent": {"Li": 97}}, {"branches": 6, "range_cm-1": [341, 376], "kinetic_energy_percent": {"Li": 98}}], "zero_point_energy_meV_per_atom": 35.6, "vibrational_free_energy_meV_per_atom": {"50 K": 35, "100 K": 31, "200 K": 13, "298 K": -16, "600 K": -146, "1000 K": -377}, "vibrational_entropy_J_per_K_mol_atoms": {"50 K": 3.6, "100 K": 11.1, "200 K": 23.6, "298 K": 32.3, "600 K": 48.9, "1000 K": 61.5}, "isochoric_heat_capacity_J_per_K_mol_atoms": {"50 K": 7.3, "100 K": 14.6, "200 K": 20.8, "298 K": 22.8, "600 K": 24.4, "1000 K": 24.7}, "isochoric_specific_heat_at_298_K_J_per_g_K": 0.298, "mean_on_site_force_constant_N_per_m": {"Li": 46, "Sm": 100, "Ge": 91}, "rms_displacement_along_one_axis_at_298_K_Å": {"Li": 0.117, "Sm": 0.085, "Ge": 0.086}, "rms_displacement_along_one_axis_at_0_K_Å": {"Li": 0.087, "Sm": 0.036, "Ge": 0.043}, "rms_displacement_by_axis_at_298_K_Å": {"Li": {"c": 0.111, "perpendicular to c": 0.12}, "Sm": {"c": 0.082, "perpendicular to c": 0.086}, "Ge": {"c": 0.078, "perpendicular to c": 0.089}}}, "ground_state": {"method": "r²SCAN", "program": "our DFT code", "energy_above_hull_meV_per_atom": 0, "magnetic_order_without_4f_moments": "none"}, "notes_on_the_results": {"notes": ["The zone's boundary is listed only where a wave doubles the cell. The softest mode there has 78% of its kinetic energy on Sm and 22% on Ge, and moves the atoms mostly perpendicular to c. Sm moves furthest.", "It's calculated as a metal, without LO–TO splitting, so if the real crystal has a gap, the top of each band of modes may be too low.", "The remaining notes are on the crystal's structure and ground state.", "The ground state's bands, in r²SCAN, touch or overlap only slightly, and that functional can close a real gap."]}, "run_times": {"this_property": ["Our DFT code, r²SCAN single point (9 atoms, 576 k-points): 40 s on 4 vCPUs (Intel Xeon).", "Our DFT code, r²SCAN single point, 39 runs: from 17 s (9 atoms, 576 k-points) to 6.1 min (36 atoms, 144 k-points) on 16 vCPUs, summing to 60 min.", "phonopy, phonon spectrum and thermal properties from given force constants (9 atoms): 2 s on 4 vCPUs (AMD EPYC).", "phonopy, phonon density of states from given force constants (9 atoms): 2 s on 4 vCPUs (AMD EPYC).", "phonopy, phonon dispersion from given force constants (9 atoms): 1 s on 4 vCPUs (AMD EPYC).", "Together these used 16 vCPU-hours."]}}